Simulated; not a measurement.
{"formula": "Na2B8O13", "space_group": "P2_1/c", "property": "relaxed structure and ground state", "method": {"name": "vdW-DF2", "program": "VASP 6.6.1", "in_general": "The crystal is relaxed with density functional theory in VASP, a plane-wave PAW code, using vdW-DF2, a nonlocal van der Waals functional, with spin. DFT starts from a learned potential's guess (PET-MAD or PET-OMat) where that lies near the starting structure, and from the starting structure too where the guess goes far. A few collinear magnetic orders are tried wherever a moment survives, and the relaxation keeps the starting symmetry unless such an order lowers it. All this is at 0 K, for perfectly ordered crystals, without zero-point energy, spin–orbit coupling or a Hubbard U. VASP gives the energies, forces and stresses, and our own optimiser moves the atoms and the cell, with the stress corrected for the finite cutoff."}, "structure": {"cell": {"a": 8.487, "b": 17.998, "c": 6.592, "beta": 96.31}, "sites": [["Na", "4e", 0.0266, 0.1361, 0.4083], ["Na", "4e", 0.4295, 0.6008, 0.4597], ["B", "4e", 0.0283, 0.6734, 0.5152], ["B", "4e", 0.1828, 0.0821, 0.9324], ["B", "4e", 0.1975, 0.0123, 0.5887], ["B", "4e", 0.2269, 0.2179, 0.9131], ["B", "4e", 0.2602, 0.5046, 0.7378], ["B", "4e", 0.266, 0.7445, 0.9682], ["B", "4e", 0.3204, 0.6067, 0.9915], ["B", "4e", 0.4668, 0.2005, 0.4429], ["O", "4e", 0.0331, 0.1046, 0.0198], ["O", "4e", 0.0622, 0.2302, 0.9093], ["O", "4e", 0.1399, 0.0626, 0.7158], ["O", "4e", 0.1769, 0.6905, 0.4578], ["O", "4e", 0.1851, 0.0347, 0.3825], ["O", "4e", 0.2084, 0.6744, 0.9633], ["O", "4e", 0.2551, 0.5571, 0.141], ["O", "4e", 0.2719, 0.0228, 0.0465], ["O", "4e", 0.292, 0.1498, 0.9332], ["O", "4e", 0.3075, 0.2156, 0.3965], ["O", "4e", 0.3319, 0.5717, 0.7913], ["O", "4e", 0.4299, 0.742, 0.4849], ["O", "4e", 0.479, 0.6309, 0.084]], "relaxed_in": "vdW-DF2", "starting_structure": "a measured one from the Crystallography Open Database", "before_relaxation": {"space_group": "P2_1/c", "cell": {"a": 8.429, "b": 17.796, "c": 6.542, "beta": 96.49}, "sites": [["Na", "4e", 0.0367, 0.1374, 0.4181], ["Na", "4e", 0.4234, 0.5994, 0.459], ["B", "4e", 0.0231, 0.6733, 0.5148], ["B", "4e", 0.1859, 0.0818, 0.9384], ["B", "4e", 0.199, 0.0115, 0.5938], ["B", "4e", 0.2327, 0.216, 0.9183], ["B", "4e", 0.2561, 0.5058, 0.7429], ["B", "4e", 0.2626, 0.7448, 0.9731], ["B", "4e", 0.3181, 0.6079, 0.9918], ["B", "4e", 0.4724, 0.2023, 0.4463], ["O", "4e", 0.0363, 0.1046, 0.0232], ["O", "4e", 0.0693, 0.2287, 0.9068], ["O", "4e", 0.1474, 0.0622, 0.7236], ["O", "4e", 0.171, 0.691, 0.4608], ["O", "4e", 0.1824, 0.0334, 0.3888], ["O", "4e", 0.2062, 0.6745, 0.969], ["O", "4e", 0.2563, 0.5578, 0.1435], ["O", "4e", 0.2702, 0.0218, 0.0526], ["O", "4e", 0.2964, 0.148, 0.9417], ["O", "4e", 0.3143, 0.2179, 0.403], ["O", "4e", 0.3257, 0.573, 0.7921], ["O", "4e", 0.4237, 0.7405, 0.4891], ["O", "4e", 0.4761, 0.6324, 0.0766]]}}, "values": {"volume_Å3_per_atom": 10.88, "density_g_per_cm3": 2.26, "formation_energy_eV_per_atom": -2.608, "band_gap_eV": 5.25, "least_direct_gap_eV": 5.25, "magnetic_order": "none"}, "measured": ["The calculation began from the structure of COD 8103738 (Zeitschrift fuer Kristallographie (149,1979-) 217 444 2002)."], "notes_on_the_results": {"notes": ["Relaxed Na₂B₈O₁₃: space group P2_1/c, 92 atoms in the primitive cell, 10.88 Å³ per atom, 2.26 g/cm³", "Neighbours: Na1 has 8 O at 2.28 to 2.97 Å. Na2 has 8 O at 2.48 to 2.90 Å. B1, B3, B4, B5, B6 and B8 have 3 O at 1.35 to 1.41 Å. B2 and B7 have 4 O at 1.47 to 1.54 Å. O1, O2, O3, O11, O12 and O13 have 2 B at 1.35 to 1.51 Å (117 to 133° apart) and 1 Na at 2.43 to 2.63 Å. O4, O7 and O8 have 2 B at 1.37 to 1.48 Å (122 to 133° apart) and 2 Na at 2.56 to 2.97 Å. O5 has 2 B at 1.40 and 1.41 Å (122° apart) and 1 Na at 2.28 Å. O6 and O9 have 2 B (1 at 1.35 and 1 at 1.53 to 1.54 Å) (119 to 121° apart) and 1 Na at 2.35 to 2.55 Å. O10 has 2 B at 1.38 and 1.39 Å (129° apart) and 1 Na at 2.79 Å. The shortest Na–B distance is 2.85 Å and Na–Na 3.84 Å.", "Formation energy: −2.608 eV per atom, from bcc Na (space group Im-3m), α-rhombohedral B (space group R-3m) and O₂ molecules.", "Magnetism: no moments survive from a start with parallel spins.", "Band gap (vdW-DF2): 5.25 eV, direct, at Γ."]}, "run_times": {"this_calculation": ["The learned potential PET-MAD, first guess at the structure, which DFT may not use (92 atoms): 47 s on 4 vCPUs (AMD EPYC).", "VASP, vdW-DF2 single point, 2 runs (92 atoms): 9.8 min (6 k-points, spin-polarised, light settings) and 16 min (20 k-points) on 32 vCPUs (AMD EPYC).", "The learned potential PET-OMat, finite-difference Hessian to precondition DFT's relaxation (92 atoms): 47 s on 4 vCPUs (AMD EPYC).", "VASP, vdW-DF2 relaxation (92 atoms, 6 k-points, 6 steps): 34 min on 32 vCPUs (AMD EPYC).", "VASP, vdW-DF2 single point with band energies (92 atoms, 12 k-points, bands at 39 k-points): 33 min on 32 vCPUs (AMD EPYC).", "Together these used 50 vCPU-hours."]}}